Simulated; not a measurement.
{"formula": "CrV5O12", "space_group": "C2", "property": "band gap", "method": {"name": "HSE06, without phonons or spin–orbit coupling", "program": "dft", "known_error": "In our tests on 44 magnetic insulators of 3d metals, HSE06 missed the measured gap, mostly an edge of absorption, by 0.7 eV on average, and was usually too wide."}, "notes": ["HSE06 can hold up moments and open a false gap in a compound that is really a metal, as many with one d electron or a mixed valence are.", "Coordinates of k are in the reciprocal axes of the conventional cell.", "The remaining notes are on the crystal's structure and ground state.", "r²SCAN+U can choose the wrong magnetic order, or give one to a crystal that really has none."], "structure": {"cell": {"a": 10.219, "b": 8.973, "c": 5.443, "beta": 110.25}, "sites": [["Cr", "2a", 0, 0.0005, 0], ["V", "2b", 0, 0.1624, 0.5], ["V", "4c", 0.208, 0.679, 0.0279], ["V", "4c", 0.2185, 0.4689, 0.5635], ["O", "4c", 0.098, 0.0096, 0.3818], ["O", "4c", 0.113, 0.1573, 0.8954], ["O", "4c", 0.1307, 0.3087, 0.4647], ["O", "4c", 0.1368, 0.6076, 0.721], ["O", "4c", 0.1585, 0.5757, 0.2379], ["O", "4c", 0.1641, 0.8668, 0.0492]], "relaxed_in": "r²SCAN+U (U = 1 eV on Cr and 1 eV on V)", "starting_structure": "a calculated one from the Alexandria database"}, "values": {"band_gap_eV": 2.11, "gap_type": "direct", "valence_top_at": "zone-boundary point k = (1, 0, −0.5)", "conduction_bottom_at": "zone-boundary point k = (1, 0, −0.5)", "least_direct_gap_eV": 2.11, "sizes_of_the_largest_moments_within_atomic_spheres_μB": {"Cr": 2.45, "V": 1.42, "O": 0.1}}, "ground_state": {"method": "r²SCAN+U", "program": "dft", "energy_above_hull_meV_per_atom": 59, "band_gap_eV": 0.97, "magnetic_order": "ferromagnetic"}, "notes_on_the_results": {"notes": ["Both edges belong to the majority spin."]}, "run_times": {"this_property": ["HSE06 single point with band energies (18 atoms, 36 k-points, bands at 7 k-points, spin-polarised): 71 s on 16 vCPUs (AMD EPYC)."]}}